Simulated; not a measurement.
{"formula": "Pr3SbO7", "space_group": "Cmcm", "property": "band gap", "method": {"name": "HSE06, without phonons or spin–orbit coupling, but for the values that name the coupling", "program": "our DFT code"}, "notes": ["Real 4f levels can lie within the gap, and absorb light below it.", "Coordinates of k are in the reciprocal axes of the conventional cell.", "The remaining notes are on the crystal's structure and ground state.", "Pr is calculated as trivalent, with its 4f electrons held in the core, so their moment and levels are left out. Its PAW file is pslibrary's, regenerated with an added f projector that was set by agreement with VASP.", "Pr's filled 4f level can really lie above the anions' bands, and narrow the gap greatly. Pr₂O₃'s measured optical gap is 3.9 eV (quoted by Boust et al., arXiv:2110.00400), while in our test HSE06 gave 5.3 with Pr's 4f shell frozen.", "The ground state's values with spin–orbit coupling are our DFT code's without it, plus the changes that VASP finds in r²SCAN, since our DFT code can't add it with our PAW files that hold 4f electrons in the core."], "values": {"band_gap_eV": 4.55, "gap_type": "indirect", "valence_top_at": "zone-boundary point k = (1, 0, 0)", "conduction_bottom_at": "Γ", "least_direct_gap_eV": 4.82, "least_direct_gap_at": "Γ", "band_gap_with_spin_orbit_eV": 4.54, "least_direct_gap_with_spin_orbit_eV": 4.8}, "structure": {"cell": {"a": 11.05, "b": 7.595, "c": 7.716}, "sites": [["Pr", "4a", 0, 0, 0], ["Pr", "8g", 0.226, 0.2959, 0.25], ["Sb", "4b", 0, 0.5, 0], ["O", "4c", 0, 0.4221, 0.25], ["O", "8g", 0.1314, 0.0219, 0.25], ["O", "16h", 0.125, 0.3158, 0.5346]], "relaxed_in": "r²SCAN", "starting_structure": "a calculated one from the Materials Project"}, "ground_state": {"method": "r²SCAN", "program": "our DFT code", "energy_above_hull_meV_per_atom": 0, "band_gap_eV": 3.58, "band_gap_with_spin_orbit_eV": 3.57, "magnetic_order_without_4f_moments": "none"}, "notes_on_the_results": {"notes": ["The gap with spin–orbit coupling is HSE06's, less the 0.01 eV that the coupling takes from the gap in VASP's r²SCAN on this structure. That is only an estimate. The least direct gap with it is estimated in the same way. The coupling can't be added in our DFT code, since our PAW files with 4f electrons in the core are only scalar-relativistic."], "on_the_method": {"known_error": "In our tests on crystals other than halides to which it gave 4 to 6 eV, HSE06 missed 14 measured band gaps by 0.4 eV on average, nearly always too narrow, and 28 edges of absorption by as much, either way."}}, "run_times": {"this_property": ["Our DFT code, HSE06 single point with band energies (22 atoms, 3×3×3 k-mesh, bands at 6 k-points): 3.4 min on 16 vCPUs (AMD EPYC)."]}}